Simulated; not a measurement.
{"material": "amorphous Hf₇₀Si₃₀ oxide", "nominal_atomic_percent": {"Hf": 23.33, "O": 66.67, "Si": 10.0}, "how_its_cells_were_made": "The learned potential PET-MAD-S 1.6 cooled 6 melts of about 100 atoms (starting temperature 4000 to 4400 K) at 88 to 98 K/ps, with its pressure corrected to DFT's, to 45% of their starting temperature, and then to 300 K in a few ps. VASP, in r²SCAN+rVV10 without spin, then relaxed each glass's atoms and volume at 0 K. Springs kept the hot anions from pairing. So fast a quench leaves more disorder than a real glass has, and the composition may really crystallise or unmix.", "cell": "Number 6 of 6. One cell's values scatter about the glass's.", "atoms_in_the_cell": {"Hf": 24, "O": 68, "Si": 10}, "structure": {"method": "A learned potential's quench, last relaxed in r²SCAN+rVV10 by our DFT code.", "cubic_cell_side_angstrom": 11.053, "positions_angstrom": {"Hf": [[0.89, 7.86, 0.11], [4.29, 2.73, 6.01], [10.71, 9.65, 8.43], [9.18, 1.41, 10.06], [7.27, 4.86, 5.71], [4.63, 0.42, 8.48], [6.03, 4.14, 8.91], [1.45, 2.02, 8.41], [0.57, 4.94, 9.89], [3.65, 5.66, 0.9], [8.53, 2.21, 4.05], [9.78, 3.5, 7.37], [8.66, 6.34, 8.71], [0.56, 6.76, 7.0], [0.98, 6.94, 3.44], [3.68, 2.63, 10.89], [0.29, 2.62, 1.46], [1.64, 10.99, 0.21], [5.95, 3.72, 2.34], [8.11, 8.48, 6.47], [6.72, 6.64, 0.72], [0.73, 1.98, 4.72], [7.25, 9.77, 9.82], [2.97, 4.1, 3.68]], "O": [[7.32, 8.4, 0.18], [11.01, 1.07, 11.01], [10.44, 5.34, 7.88], [9.93, 1.26, 5.46], [2.71, 2.39, 4.82], [5.97, 3.66, 6.68], [4.74, 7.37, 0.26], [1.11, 3.48, 3.29], [7.98, 4.44, 7.89], [5.15, 0.92, 6.43], [5.05, 9.81, 10.02], [4.86, 3.35, 4.02], [9.42, 5.09, 10.33], [6.4, 6.32, 4.67], [4.66, 4.48, 10.64], [6.43, 9.57, 6.34], [2.15, 1.71, 1.13], [1.38, 0.18, 4.32], [7.77, 8.26, 8.57], [6.98, 5.84, 9.81], [9.02, 3.7, 5.51], [8.92, 1.64, 7.86], [5.48, 2.1, 1.02], [8.04, 6.49, 6.69], [7.72, 6.89, 2.4], [0.53, 0.3, 8.11], [3.34, 4.72, 5.81], [1.92, 5.53, 7.97], [4.64, 5.35, 8.05], [0.36, 6.2, 5.16], [7.32, 1.56, 2.58], [2.14, 3.43, 9.81], [3.58, 3.77, 1.74], [5.68, 10.92, 4.17], [6.56, 0.13, 8.53], [3.54, 7.9, 9.05], [7.71, 3.02, 9.97], [1.15, 10.16, 1.95], [8.08, 8.37, 4.5], [10.25, 2.02, 3.13], [2.96, 0.79, 9.87], [9.18, 10.5, 9.53], [0.46, 9.61, 10.26], [5.7, 10.6, 1.67], [1.59, 8.63, 4.08], [3.66, 9.97, 7.44], [7.58, 0.85, 5.59], [2.06, 6.25, 10.84], [7.58, 0.49, 0.13], [7.38, 3.86, 3.8], [1.38, 8.59, 7.66], [9.38, 2.78, 0.68], [0.07, 7.37, 1.8], [2.75, 9.06, 0.18], [10.02, 7.92, 7.35], [7.44, 4.55, 1.07], [10.87, 7.01, 9.71], [0.51, 4.36, 0.71], [3.52, 10.04, 3.06], [0.6, 2.81, 6.67], [2.61, 5.99, 2.82], [5.36, 5.63, 2.04], [5.69, 8.44, 3.21], [5.03, 2.36, 9.29], [9.25, 10.2, 6.86], [3.18, 1.98, 7.49], [10.71, 3.0, 9.17], [3.21, 7.25, 6.6]], "Si": [[6.17, 10.98, 5.68], [8.48, 3.97, 11.05], [6.55, 0.88, 1.32], [8.93, 0.67, 6.57], [6.98, 7.49, 3.69], [4.08, 8.58, 10.42], [3.36, 5.68, 7.16], [5.12, 9.93, 3.03], [1.92, 10.06, 3.37], [3.03, 8.54, 7.64]]}}, "density": {"method": "The volume that VASP's r²SCAN+rVV10 gave after the learned potential's quench.", "known_error": "It was 4% from the measured density (root mean square) in 45 oxide glasses and dense films.", "g_per_cm3": 6.95}, "thermal_conductivity": {"method": "Calculated by the harmonic theory of Allen and Feldman, in r²SCAN+rVV10 without spin, by our plane-wave PAW DFT code. That relaxed the cell's atoms again at its volume, to 0.003 eV/Å, and found its force constants by perturbation theory, at 500 eV and Γ. They were interpolated to 4×4×4 wavevectors, with the long-ranged forces of the Born charges. A mode's diffusivity sums its couplings to the others by the heat flux, and we gave that sum's delta function a Gaussian's standard deviation of 1.2 meV, which is four spacings of the lower half of the modes. The modes have Bose–Einstein statistics, and the structure is frozen at every temperature. Anharmonicity, the long free paths of sound waves, any electrons' heat and a film's interfaces are left out.", "known_error": "It usually reads low, and it failed its check on films. For about 55 bulk oxide glasses at room temperature, it gave a median 0.8 of the measured value, and 0.65 to 1.1 for eight in ten. About a quarter of those were measured as diffusivities, which we multiplied by our own heat capacities. For 19 oxide and nitride films the median was 0.8 too, but that range was 0.5 to 1.6, and it predicted the changes between one laboratory's films no better than assuming none. In–Zn and In–Ga–Zn oxides read 0.45 to 0.75, and no oxide of Hf or Zr could be checked. Other temperatures are nearly unchecked, and the cold values can be much lower still, as Si₃N₄'s was at 100 K.", "at_300_k_w_per_m_k": 0.698, "along_x_y_and_z_at_300_k_w_per_m_k": [0.675, 0.73, 0.688], "by_temperature_w_per_m_k": {"100 K": 0.357, "150 K": 0.483, "200 K": 0.577, "250 K": 0.647, "300 K": 0.698, "400 K": 0.765, "500 K": 0.804, "600 K": 0.829}}, "dielectric_response": {"method": "Perturbation theory in r²SCAN+rVV10 by our DFT code, on a shifted 2×2×2 mesh, with the ions' part from the harmonic modes at Γ. One soft mode can dominate that part in a cell.", "known_error": "These weren't themselves checked against measurements. In 356 oxide cells both constants were a median 2% above those of a method in VASP, whose static constant erred by about 25% against measured oxides. That one was 1.6 to 1.8 times too high for five of nine films with much La or Zr, and only 0.4 to 0.6 of the four highest measured constants, those of Nb₂O₅, SrTa₂O₆, LaLuO₃ and a bismuth borate.", "electronic_dielectric_constant": 3.54, "static_dielectric_constant": 12.2, "mean_born_charges_e": {"Hf": 4.8, "O": -2.22, "Si": 3.54}}, "run_times": ["r²SCAN+rVV10 relaxation, perturbation theory with a field and Allen–Feldman sums in our DFT code (102 atoms): 752 s on 16 vCPUs (AMD EPYC)."]}